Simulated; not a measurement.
{"formula": "LaIn(PO4)2", "space_group": "P-3", "property": "large polarons", "method": {"name": "r²SCAN, by Fröhlich's model and Feynman's solution of it, from the band masses, the Born charges and the vibrations at Γ", "program": "dft", "known_error": "In our tests on six simple semiconductors and halides, the electrons' coupling lay within 20% of the value that follows from measurements in five (listed by Devreese, arXiv:cond-mat/0004497) and was half of it in CuCl (whose measured phonon we took from memory), and holes, edges of d or f bands and compounds of Pb, Bi or Po weren't tested."}, "notes": ["The remaining notes are on the crystal's structure and ground state.", "The gap in r²SCAN is typically 20 to 30% too narrow, by our tests."], "caution": "Some of these results are doubtful; see the notes after them.", "values": {"electron_frohlich_coupling": null, "electron_polaron_binding_meV": null, "electron_polaron_mass_m_e": null, "hole_frohlich_coupling": null, "hole_polaron_binding_meV": null, "hole_polaron_mass_m_e": null, "mean_longitudinal_polar_phonon_meV": null}, "structure": {"cell": {"a": 5.008, "c": 7.201}, "sites": [["La", "1a", 0, 0, 0], ["In", "1b", 0, 0, 0.5], ["P", "2d", "1/3", "2/3", 0.2328], ["O", "2d", "1/3", "2/3", 0.0204], ["O", "6g", 0.0872, 0.3438, 0.2981]], "relaxed_in": "r²SCAN", "starting_structure": "a calculated one from the Alexandria database"}, "ground_state": {"method": "r²SCAN", "program": "dft", "energy_above_hull_meV_per_atom": 57, "magnetic_order": "none"}, "notes_on_the_results": {"notes": ["A vibration at Γ is imaginary, at 32i cm⁻¹, so the crystal would distort. That vibration's kinetic energy is 49% La, 33% O and 15% In. The model can't be solved with that vibration. ε∞, which doesn't depend on the vibrations, is 3.15."]}, "run_times": {"this_property": ["r²SCAN DFPT Γ-point phonons, permittivity and Born charges with their ground state (12 atoms, 72 k-points, further k-points of its own for the field's response): 40 s on 16 vCPUs (Intel Xeon).", "r²SCAN single point with band energies (12 atoms, 72 k-points, bands at 393 k-points): 6 s on 16 vCPUs (AMD EPYC).", "r²SCAN single point with band energies, 2 runs (12 atoms, 72 k-points): 10 s (bands at 1 k-point) and 18 s (bands at 77 k-points) on 4 vCPUs (Intel Xeon).", "Together these used 14 vCPU-minutes."]}}